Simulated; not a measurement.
{"material": "amorphous Al₀.₇B₀.₃O₁.₂₉N₀.₁₄ on GaN", "family": "amorphous insulators on GaN and silicon carbide", "design": {"channel": "GaN", "host": "Al", "guest": "B", "share": 0.3, "nitrogen": 0.1}, "what": "one cell of amorphous Al₀.₇B₀.₃O₁.₂₉N₀.₁₄", "formula": "Al37B16N7O69", "method": "Quenched from the melt with the learned potential PET-MAD, which also gave the vibrations, and relaxed with its cell in r²SCAN (our DFT code). The gap with vibrations is from one snapshot, so its difference from the gap at rest is noisy. A gap is at Γ. It passes over one filled level for every 20 anions, and up to as many empty ones that are spread over fewer than ten atoms. The optical permittivity is from r²SCAN in VASP.", "check_against_measurements": {"summary": "Barriers for holes were compared with 18 photoemission values from three groups, mostly of simple oxides on GaN. A change of insulator within one group's values was 0.63 eV off, against 1.03 eV for predicting no change, but among the metal oxides alone it was hardly better than predicting no change. Barriers for electrons failed the same check (1.6 eV off, no better than no change), and oxynitrides, the interface's own dipole and the other properties are unchecked.", "properties": {"barrier for holes": {"bar": "missed, with an error in a change of 0.63 eV, where 0.5 was allowed and predicting no change gives 1.03", "least_change_taken_as_resolved": "0.65 eV"}}, "failed": {"barrier for electrons": "an error in a change of 1.63 eV, against a bar of 0.50 and 1.60 for predicting no change"}}, "known_limit": "Against 12 measured cases on GaN and SiC, ten of this method's conduction edges were within about 0.8 eV, as often high as low. MgO's was about 3 eV too low, and that of an oxide of Al and Ti 1.5 eV too high. So a change in the barrier for electrons between insulators was no better than predicting none.", "caveats": ["By our own rule, a cell is partly crystallised if its cations' strongest Bragg peak is over half a perfect crystal's. Glassy ones have 0.15 to 0.4 of it, and some lie between.", "The hybrid's gaps of these glasses can miss those of real films by about 2 eV either way. Silica's is 9.9 eV against a measured 8.9 (Afanas'ev and Stesmans, 2000), and MgO's barriers on GaN are 2.3 eV for holes and 0.1 for electrons, against a measured 1.2 and 2.8 (Supardan and colleagues, 2019)."], "quench_ps": 13.8, "partly_crystallised": false, "density_g_cm3": 2.485, "optical_permittivity_zz": 2.547, "gap_ev": {"r2scan": 4.351, "hse06": 5.35, "dielectric_dependent_pbe0": 7.438, "dielectric_dependent_pbe0_with_vibrations": 7.42}, "cations": {"Al": {"anions_around": 4.243, "median_bond_angstrom": 1.794}, "B": {"anions_around": 3.0, "median_bond_angstrom": 1.392}}, "largest_force_left_ev_angstrom": 0.045, "structure_from_learned_potential": {"lattice_angstrom": [[11.677, 0.0, 0.0], [0.0, 11.677, 0.0], [0.0, 0.0, 11.677]], "sites_fractional": [["N", 0.3157, 0.7434, 0.225], ["Al", 0.5747, 0.4112, 0.2508], ["Al", 0.0896, 0.4809, 0.6481], ["O", 0.4983, 0.2249, 0.9295], ["O", 0.7285, 0.4455, 0.2745], ["Al", 0.4388, 0.4942, 0.4697], ["Al", 0.2158, 0.8675, 0.9753], ["Al", 0.6382, 0.8346, 0.3463], ["N", 0.3602, 0.6093, 0.5392], ["O", 0.5611, 0.79, 0.099], ["O", 0.9062, 0.7097, 0.0609], ["Al", 0.8717, 0.0528, 0.0843], ["O", 0.8965, 0.0676, 0.4619], ["O", 0.2026, 0.9016, 0.8269], ["O", 0.8545, 0.4485, 0.9873], ["O", 0.7076, 0.6366, 0.7596], ["O", 0.9239, 0.9508, 0.983], ["B", 0.2711, 0.07, 0.0968], ["Al", 0.7158, 0.175, 0.7613], ["O", 0.8548, 0.7332, 0.6637], ["Al", 0.046, 0.6897, 0.1182], ["O", 0.7673, 0.2498, 0.6476], ["O", 0.6825, 0.6033, 0.0231], ["O", 0.4096, 0.4644, 0.7308], ["O", 0.0375, 0.5414, 0.1398], ["Al", 0.3452, 0.2463, 0.8973], ["O", 0.1866, 0.2392, 0.861], ["O", 0.2128, 0.0808, 0.6649], ["O", 0.5109, 0.5491, 0.185], ["B", 0.3903, 0.6818, 0.6287], ["O", 0.1248, 0.7997, 0.6409], ["O", 0.5641, 0.4527, 0.9349], ["O", 0.1121, 0.3218, 0.0317], ["Al", 0.3395, 0.8545, 0.7918], ["O", 0.3196, 0.9187, 0.3366], ["O", 0.5849, 0.112, 0.7359], ["B", 0.2077, 0.7336, 0.2881], ["O", 0.4958, 0.7106, 0.6612], ["O", 0.7986, 0.5781, 0.4803], ["Al", 0.6987, 0.5642, 0.3675], ["Al", 0.9245, 0.0087, 0.8395], ["O", 0.9521, 0.7657, 0.481], ["B", 0.2487, 0.9933, 0.2847], ["Al", 0.4908, 0.1249, 0.0423], ["O", 0.4032, 0.3565, 0.5235], ["O", 0.8767, 0.3513, 0.4447], ["O", 0.6939, 0.8008, 0.4794], ["Al", 0.6083, 0.6648, 0.1535], ["Al", 0.8258, 0.3321, 0.3048], ["Al", 0.9574, 0.8022, 0.9358], ["O", 0.9412, 0.0197, 0.2228], ["Al", 0.4556, 0.2331, 0.4506], ["B", 0.3825, 0.8248, 0.2949], ["Al", 0.361, 0.5891, 0.2127], ["O", 0.3393, 0.5379, 0.3576], ["Al", 0.5084, 0.8502, 0.9808], ["O", 0.1996, 0.9904, 0.0542], ["O", 0.1004, 0.7719, 0.9989], ["Al", 0.0137, 0.268, 0.1358], ["O", 0.9549, 0.3779, 0.2246], ["O", 0.9091, 0.2012, 0.0472], ["N", 0.5229, 0.2732, 0.321], ["O", 0.7999, 0.1931, 0.2789], ["B", 0.5965, 0.5616, 0.9515], ["O", 0.4915, 0.8092, 0.3266], ["Al", 0.8242, 0.0565, 0.3322], ["O", 0.9675, 0.5516, 0.3327], ["Al", 0.9252, 0.4889, 0.4861], ["Al", 0.8666, 0.3105, 0.9378], ["O", 0.9958, 0.2956, 0.8571], ["Al", 0.4075, 0.5066, 0.8707], ["Al", 0.053, 0.6701, 0.4104], ["O", 0.9491, 0.4218, 0.632], ["O", 0.3629, 0.8293, 0.9413], ["B", 0.1895, 0.5755, 0.8436], ["O", 0.002, 0.1805, 0.597], ["N", 0.2058, 0.696, 0.4042], ["O", 0.5521, 0.0984, 0.1849], ["O", 0.5817, 0.8447, 0.8405], ["N", 0.5915, 0.3, 0.1288], ["O", 0.9749, 0.8697, 0.79], ["O", 0.1315, 0.9907, 0.3016], ["O", 0.8745, 0.68, 0.862], ["O", 0.5193, 0.0009, 0.9641], ["O", 0.0808, 0.1679, 0.2181], ["B", 0.5595, 0.222, 0.2168], ["Al", 0.1189, 0.9709, 0.7217], ["O", 0.3333, 0.3905, 0.9453], ["B", 0.0954, 0.287, 0.9157], ["Al", 0.8372, 0.5925, 0.9895], ["B", 0.1838, 0.7101, 0.6844], ["O", 0.4145, 0.971, 0.7389], ["O", 0.7944, 0.059, 0.81], ["O", 0.7244, 0.0445, 0.0954], ["B", 0.8126, 0.682, 0.7617], ["B", 0.9676, 0.0728, 0.5509], ["O", 0.519, 0.6329, 0.8962], ["O", 0.2654, 0.515, 0.1341], ["O", 0.4137, 0.1189, 0.5256], ["O", 0.6876, 0.6883, 0.2793], ["O", 0.0068, 0.9736, 0.6033], ["O", 0.7283, 0.2712, 0.8901], ["O", 0.5686, 0.5004, 0.4019], ["O", 0.1232, 0.5077, 0.911], ["B", 0.6629, 0.0311, 0.1925], ["Al", 0.5812, 0.7089, 0.7774], ["Al", 0.3365, 0.3562, 0.665], ["O", 0.3044, 0.7424, 0.6928], ["O", 0.2946, 0.608, 0.8832], ["B", 0.0535, 0.0602, 0.2474], ["N", 0.6975, 0.9705, 0.2923], ["Al", 0.9774, 0.8229, 0.6286], ["O", 0.1785, 0.3512, 0.6596], ["Al", 0.8898, 0.2892, 0.5857], ["Al", 0.5506, 0.9947, 0.8114], ["Al", 0.6093, 0.3144, 0.9754], ["Al", 0.8088, 0.7242, 0.5159], ["N", 0.1455, 0.6052, 0.73], ["O", 0.3662, 0.228, 0.7427], ["O", 0.0455, 0.0829, 0.7972], ["O", 0.336, 0.1439, 0.0282], ["O", 0.0573, 0.5571, 0.518], ["Al", 0.1195, 0.1995, 0.7169], ["O", 0.2975, 0.0727, 0.2103], ["B", 0.9894, 0.4943, 0.2318], ["O", 0.0931, 0.7443, 0.249], ["Al", 0.2105, 0.4492, 0.019], ["Al", 0.3671, 0.097, 0.6621], ["B", 0.2948, 0.6219, 0.4376]]}, "structure_after_r2scan": {"lattice_angstrom": [[11.795, 0.072, 0.023], [0.072, 11.477, 0.04], [0.023, 0.04, 11.715]], "sites_fractional": [["N", 0.3153, 0.749, 0.2258], ["Al", 0.5768, 0.4129, 0.2535], ["Al", 0.0904, 0.4827, 0.6462], ["O", 0.4971, 0.2258, 0.9329], ["O", 0.7285, 0.4479, 0.279], ["Al", 0.4382, 0.4916, 0.4674], ["Al", 0.218, 0.8615, 0.9738], ["Al", 0.6343, 0.8379, 0.3502], ["N", 0.3558, 0.6038, 0.5397], ["O", 0.5618, 0.7933, 0.097], ["O", 0.9099, 0.7054, 0.0617], ["Al", 0.872, 0.0493, 0.0872], ["O", 0.8922, 0.0709, 0.4652], ["O", 0.2038, 0.8979, 0.8262], ["O", 0.8567, 0.4469, 0.9913], ["O", 0.7098, 0.6319, 0.7578], ["O", 0.9259, 0.9483, 0.9847], ["B", 0.2678, 0.0663, 0.0941], ["Al", 0.7185, 0.178, 0.763], ["O", 0.8533, 0.7366, 0.665], ["Al", 0.0493, 0.6865, 0.1179], ["O", 0.7678, 0.2596, 0.6524], ["O", 0.6814, 0.603, 0.0247], ["O", 0.411, 0.4594, 0.7336], ["O", 0.0456, 0.5364, 0.1429], ["Al", 0.3442, 0.2443, 0.8962], ["O", 0.186, 0.2407, 0.8601], ["O", 0.2099, 0.0787, 0.6609], ["O", 0.5119, 0.5526, 0.187], ["B", 0.3885, 0.6771, 0.6274], ["O", 0.1254, 0.8046, 0.6395], ["O", 0.5604, 0.4546, 0.9364], ["O", 0.1114, 0.3207, 0.032], ["Al", 0.3402, 0.8529, 0.7904], ["O", 0.3207, 0.925, 0.3388], ["O", 0.5922, 0.1122, 0.735], ["B", 0.2086, 0.7364, 0.2879], ["O", 0.494, 0.7005, 0.6594], ["O", 0.7997, 0.5803, 0.481], ["Al", 0.6975, 0.5667, 0.3724], ["Al", 0.9301, 0.0093, 0.8422], ["O", 0.9521, 0.7668, 0.4824], ["B", 0.2456, 0.9962, 0.2858], ["Al", 0.4871, 0.1169, 0.0379], ["O", 0.4015, 0.353, 0.5229], ["O", 0.8792, 0.353, 0.4465], ["O", 0.6918, 0.8021, 0.4819], ["Al", 0.6086, 0.668, 0.1565], ["Al", 0.8265, 0.3336, 0.3083], ["Al", 0.9596, 0.7989, 0.9363], ["O", 0.9399, 0.0152, 0.2265], ["Al", 0.4537, 0.2287, 0.4478], ["B", 0.3822, 0.829, 0.2961], ["Al", 0.3632, 0.5925, 0.2114], ["O", 0.3414, 0.5394, 0.3556], ["Al", 0.5111, 0.8424, 0.9728], ["O", 0.1986, 0.9845, 0.0542], ["O", 0.1023, 0.767, 0.9976], ["Al", 0.0107, 0.2686, 0.1344], ["O", 0.9527, 0.3778, 0.2263], ["O", 0.9091, 0.1986, 0.0475], ["N", 0.5204, 0.2723, 0.32], ["O", 0.8002, 0.1942, 0.2785], ["B", 0.5949, 0.564, 0.954], ["O", 0.4904, 0.8109, 0.3279], ["Al", 0.8218, 0.0567, 0.3352], ["O", 0.968, 0.5543, 0.332], ["Al", 0.9279, 0.4922, 0.4855], ["Al", 0.8653, 0.3081, 0.9381], ["O", 0.9953, 0.2962, 0.8587], ["Al", 0.4073, 0.5042, 0.8723], ["Al", 0.0549, 0.6737, 0.4071], ["O", 0.9504, 0.427, 0.6326], ["O", 0.3653, 0.8272, 0.9385], ["B", 0.1916, 0.5765, 0.841], ["O", 0.0003, 0.1833, 0.5988], ["N", 0.2068, 0.6994, 0.404], ["O", 0.5511, 0.0991, 0.1785], ["O", 0.5842, 0.8426, 0.8316], ["N", 0.5951, 0.3059, 0.1314], ["O", 0.9785, 0.8669, 0.7918], ["O", 0.1301, 0.9894, 0.3051], ["O", 0.8699, 0.6816, 0.8635], ["O", 0.5204, 0.9961, 0.9575], ["O", 0.0746, 0.1676, 0.2204], ["B", 0.558, 0.2245, 0.2138], ["Al", 0.119, 0.9664, 0.72], ["O", 0.3316, 0.3892, 0.9474], ["B", 0.0949, 0.2878, 0.9158], ["Al", 0.835, 0.5924, 0.9911], ["B", 0.1855, 0.7127, 0.6819], ["O", 0.4143, 0.9705, 0.7363], ["O", 0.8042, 0.0652, 0.81], ["O", 0.7265, 0.04, 0.0971], ["B", 0.8113, 0.6822, 0.7621], ["B", 0.9638, 0.0753, 0.5531], ["O", 0.5204, 0.639, 0.8976], ["O", 0.2699, 0.5216, 0.1294], ["O", 0.4123, 0.1126, 0.5225], ["O", 0.6865, 0.6915, 0.2814], ["O", 0.0029, 0.9748, 0.6057], ["O", 0.7272, 0.2728, 0.8925], ["O", 0.569, 0.5019, 0.4054], ["O", 0.1263, 0.5105, 0.9113], ["B", 0.6623, 0.0306, 0.1923], ["Al", 0.5827, 0.7044, 0.771], ["Al", 0.3365, 0.3553, 0.6643], ["O", 0.3047, 0.7442, 0.6876], ["O", 0.2964, 0.6097, 0.8777], ["B", 0.0501, 0.0581, 0.2504], ["N", 0.6936, 0.9746, 0.296], ["Al", 0.9773, 0.8226, 0.6304], ["O", 0.1794, 0.3512, 0.6583], ["Al", 0.8892, 0.294, 0.5891], ["Al", 0.5493, 0.9943, 0.8055], ["Al", 0.6084, 0.3139, 0.9782], ["Al", 0.8095, 0.728, 0.5166], ["N", 0.1461, 0.607, 0.7282], ["O", 0.3642, 0.223, 0.7419], ["O", 0.0501, 0.081, 0.7984], ["O", 0.3344, 0.1367, 0.0229], ["O", 0.0607, 0.5575, 0.5145], ["Al", 0.119, 0.1993, 0.7173], ["O", 0.2898, 0.0757, 0.2076], ["B", 0.9907, 0.4935, 0.2334], ["O", 0.0942, 0.7431, 0.2484], ["Al", 0.2098, 0.4498, 0.0213], ["Al", 0.3606, 0.0936, 0.6572], ["B", 0.2941, 0.622, 0.4372]]}, "run_times": ["r²SCAN and HSE06 on the channel's crystal in our DFT code (4 atoms): 11 s on 16 vCPUs (Intel Xeon).", "melt, quench and vibrations of the glass with PET-MAD, 6 runs (129 atoms): 2,394 to 2,671 s each on 4 vCPUs (AMD EPYC).", "r²SCAN relaxation of the glass in our DFT code, 6 runs (129 atoms): 239 to 489 s each on 16 vCPUs (Intel Xeon).", "levels of the glass in our DFT code, once with HSE06 and twice with dielectric-dependent PBE0, 6 runs (129 atoms): 213 to 372 s each on 16 vCPUs (Intel Xeon).", "melt and quench of the insulator on the channel with PET-MAD, 10 runs (315 atoms): 773 to 2,703 s each on 16 vCPUs (AMD EPYC, Intel Xeon).", "r²SCAN relaxation of the stack in our DFT code, 10 runs (405 atoms): 386 to 675 s each on 16 vCPUs (AMD EPYC, Intel Xeon)."]}